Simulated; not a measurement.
{"formula": "GdRuGe", "space_group": "Pnma", "property": "plasma frequency and Fermi velocity", "method": {"name": "r²SCAN", "program": "The DFT code and BoltzTraP2 26.3.1", "known_error": "In our tests on 28 metals, its plasma frequencies missed the measured ones by 13% in the median and were mostly too high, most of all in the magnets Fe and FeSn, at 1.7 and 2.6 times the measured."}, "notes": ["BoltzTraP2 interpolated the bands from 1029 irreducible k-points. The sums over the Fermi surface are at 300 K, without spin–orbit coupling. The plasma frequency is Drude's, unscreened. All electrons are taken to have one mean free path λ, which isn't calculated. Correlations that make electrons heavier are left out.", "These are the figures of the magnetic order that is given, and can change much with that order.", "The remaining notes are on the crystal's structure and ground state.", "A real form can lie above another if it is made at high pressure or temperature. DFT can also misrank two forms, as r²SCAN puts rutile above anatase, and hcp Co above bcc.", "r²SCAN can choose the wrong magnetic order in a metal."], "caution": "The crystal's structure or ground state is in some doubt; see the notes after the results.", "values": {"plasma_frequency_eV": 2.82, "rms_fermi_velocity_1e5_m_per_s": 3.11, "resistivity_times_mean_free_path_1e-16_ohm_m2": 20.9, "lowest_plasma_frequency_eV": 1.84, "highest_plasma_frequency_eV": 3.34, "resistivity_times_mean_free_path_along_best_axis_1e-16_ohm_m2": 15.0, "resistivity_times_mean_free_path_along_worst_axis_1e-16_ohm_m2": 46.0, "spin_polarisation_of_current_percent": -18}, "structure": {"cell": {"a": 7.124, "b": 4.458, "c": 7.155}, "sites": [["Gd", "4c", 0.02, 0.25, 0.1893], ["Ru", "4c", 0.3488, 0.25, 0.9355], ["Ge", "4c", 0.198, 0.25, 0.6072]], "relaxed_in": "r²SCAN", "starting_structure": "a calculated one from the Materials Project"}, "ground_state": {"method": "r²SCAN", "program": "dft", "energy_above_hull_meV_per_atom": 18, "magnetic_order": "ferromagnetic"}, "notes_on_the_results": {"notes": ["The plasma frequency is 3.34 eV along b, 3.04 along c and 1.84 along a, with a root mean square of 2.82.", "The resistivity times λ is 15.0 × 10⁻¹⁶ Ω m² along b, 18.0 along c and 46.0 along a, with a harmonic mean of 20.9.", "The mean plasma frequency is 1.80 eV for the majority spin and 2.17 eV for the minority spin, which add in squares. In these sums the two spins have 0.19 and 0.41 states per eV and atom, with root-mean-square velocities of 3.54 and 2.89 × 10⁵ m/s. With one relaxation time, the current's spin polarisation is 18%, in favour of the minority spin.", "The remaining notes are on the crystal's structure and ground state.", "The crystal lies 18 meV per atom above another structure of this formula, one built by analogy with a form of SmRuGe, in space group P4/nmm."]}, "run_times": {"this_property": ["r²SCAN single point with band energies, 10 runs (12 atoms, 384 k-points, spin-polarised): from 38 s (bands at 69 k-points) to 71 s (bands at 320 k-points) on 16 vCPUs (AMD EPYC), summing to 8.5 min.", "BoltzTraP2, band interpolation and Boltzmann transport, 4 runs (12 atoms, 15 bands): from 3 s (69 irreducible k-points) to 9 s (1,029 irreducible k-points) on 4 vCPUs (AMD EPYC), summing to 23 s.", "Together these used 2.3 vCPU-hours."]}}